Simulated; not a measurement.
{"formula": "In2Se2S", "space_group": "C2/m", "property": "point defect", "of": {"defect": "Mg on In's site", "site": ["In", "4i", 0.3357, 0, -0.0011]}, "method": {"name": "DD-RSH-CAM supercell at one k-point, with the atoms held where r²SCAN+rVV10 left them after a search in PBEsol, and corrected for its size", "program": "VASP 6.6.1, with our DFT code for the band gap and the permittivities, and pydefect 0.10.1 for the correction", "known_error": "Four deep acceptors' levels were 0.4 to 1.2 eV deeper than measured."}, "notes": ["Charges from +3 to −1 were calculated, in a supercell of 50 atoms whose images lie 10.4 Å apart. There, at one mean-value k-point, away from Γ, VASP relaxed 17 defect structures with PBEsol, and then, with r²SCAN+rVV10, the best at each charge that the defect held. A relaxation stops, often at its first step in the second functional, once it is predicted to gain under 4 meV more in the first or 8 meV in the second, and that gain is counted. One that runs out of steps may have up to 50 meV left. The size correction (after Kumagai and Oba) uses a static permittivity of 8.2 to 15.2 by axis. Of two sites it is on the one that is lowest at a charge of −1, by 0.19 eV in PBEsol. Its other charges were started only there, and on another site its levels may differ.", "This Mg has no valence electron left to give once the defect's charge is −1, so at +1 and +3 the further holes are on the host's atoms. Only the nearest neighbours are listed, so longer bonds may be left out.", "The remaining notes are on the crystal's structure and ground state.", "The gap in r²SCAN+rVV10 is typically 20 to 30% too narrow, by our tests."], "caution": "Some of these results are doubtful; see the notes after them.", "values": {"host_band_gap_eV": 2.36, "stable_charges": [3, 1, -1], "further_charges_may_be_stable": true, "transition_levels": [{"charges": "+3/+1", "above_valence_band_eV": 0.42, "below_conduction_band_eV": 1.94}, {"charges": "+1/-1", "above_valence_band_eV": 0.67, "below_conduction_band_eV": 1.69}]}, "structure": {"cell": {"a": 20.118, "b": 3.967, "c": 6.797, "beta": 88.14}, "sites": [["In", "4i", 0.1189, 0, 0.4444], ["In", "4i", 0.3357, 0, -0.0011], ["Se", "4i", 0.1009, 0, 0.8141], ["Se", "4i", 0.4396, 0, 0.7226], ["S", "4i", 0.2209, 0, 0.2099]], "relaxed_in": "r²SCAN+rVV10", "starting_structure": "a calculated one from the Alexandria database"}, "ground_state": {"method": "r²SCAN+rVV10", "program": "our DFT code", "energy_above_hull_meV_per_atom": 45, "magnetic_order": "none"}, "notes_on_the_results": {"notes": ["The perfect crystal gains by a distortion that a defect or a carrier set off in another calculation, so it is probably unstable at 0 K, and these numbers are for the undistorted form.", "VASP then ran DD-RSH-CAM on five of the defect's structures and on the perfect cell, with the atoms held. Those are the states that were stable in r²SCAN or might become so, and the hybrid hasn't tested any other charge. The valence-band top is the perfect cell's highest level, moved by r²SCAN's step from its k-point to the true top, and the gap of 2.4 eV is DD-RSH-CAM's by our DFT code. DD-RSH-CAM's share of exact exchange falls from 100% at short range to 14% at long range, which is the inverse of the crystal's electronic permittivity, and is half way between at 0.4 Å.", "As the Fermi level rises through the gap, the defect's charge goes from +3 to +1, then −1. (+3/+1) lies 0.42 eV above the valence-band top and 1.94 eV below the conduction-band bottom. It takes more than one electron at once, and there the charge +2 lies at most 0.42 eV higher (which is what a free hole adds to the charge of +1), so the size of any negative U isn't known. (+1/−1) lies 0.67 eV above the valence-band top and 1.69 eV below the conduction-band bottom. It takes more than one electron at once (negative U), and there the charge 0 lies 0.17 eV higher.", "Counting from the valence-band top, the study from r²SCAN+rVV10's energies, in HSE06's gap of 2.0 eV, has (+3/0) unsettled at 0.05 eV; (0/−1) at 0.51 eV. That puts (0/−1) 1.49 eV below HSE06's conduction-band bottom. That study's energy at a charge of 0 isn't plain r²SCAN's, whose self-interaction tends to spread a carrier. The trapped hole's energy is taken from its orbital, as calculated in the same structure without that carrier.", "At a charge of −1, it has 3 S at 2.61 to 2.69 Å and 3 Se at 2.68 to 2.76 Å, where In had 3 S at 2.68 to 2.71 Å and 3 Se at 2.70 to 2.77 Å. At a charge of +1, it has 3 Se at 2.60 to 2.71 Å and 3 S at 2.61 to 2.78 Å, where In had 3 S at 2.68 to 2.71 Å and 3 Se at 2.70 to 2.77 Å, and one S atom has moved 2.3 Å off its site, and two S have formed a bond of 2.09 Å. At a charge of +3, it has 2 S at 2.44 Å and 2 Se at 2.46 to 2.51 Å, where In had 3 S at 2.68 to 2.71 Å and 3 Se at 2.70 to 2.77 Å (of which 1 Se is now 3.26 Å away and 1 S is now 3.48 Å away), and lies 1.0 Å off the site, and one S atom has moved 2.0 Å towards the defect's site, and two S have formed a bond of 2.06 Å.", "At a charge of +1, DD-RSH-CAM leaves a force of 0.7 eV/Å, net of any in the perfect cell, on an atom, so that state might gain up to some tenths of an eV by relaxing. With self-interaction taken out, the study in r²SCAN traps a hole 0.51 eV from the valence-band top, at a charge of 0. Methods can differ by half an eV or more on such a carrier, even on one structure.", "The remaining notes are on the crystal's structure and ground state.", "The crystal's relaxation moved far from the starting structure."]}, "run_times": {"this_property": ["Our DFT code, r²SCAN DFPT permittivity and Born charges with their ground state (10 atoms, 60 k-points, further k-points of its own for the field's response): 71 s on 16 vCPUs (AMD EPYC).", "Our DFT code, RPA@r²SCAN dielectric matrix at one q-point with its ground state (10 atoms, 4 k-points, 1,131 empty bands, 150 eV screening cutoff): 42 s on 16 vCPUs (Intel Xeon).", "Our DFT code, DD-RSH-CAM single point (10 atoms, 36 k-points): 56 s on 16 vCPUs (Intel Xeon).", "Our DFT code, DD-RSH-CAM's screened stand-in single point with band energies (10 atoms, 36 k-points, bands at 6 k-points): 2.2 min on 16 vCPUs (Intel Xeon).", "Our DFT code, r²SCAN single point, 2 runs (10 atoms): 8 s (36 k-points) and 16 s (144 k-points) on 4 vCPUs (AMD EPYC).", "Our DFT code, r²SCAN single point with band energies (10 atoms, 36 k-points, bands at 99 k-points): 9 s on 16 vCPUs (AMD EPYC).", "Our DFT code, r²SCAN single point with band energies, 2 runs (10 atoms, 36 k-points): 8 s (bands at 15 k-points) and 17 s (bands at 59 k-points) on 4 vCPUs (AMD EPYC).", "Our DFT code, HSE06 single point with band energies (10 atoms, 36 k-points, bands at 6 k-points): 94 s on 16 vCPUs (Intel Xeon).", "Our DFT code, r²SCAN single point with band energies (10 atoms, 100 k-points, bands at 4 k-points): 13 s on 4 vCPUs (Intel Xeon).", "Our DFT code, r²SCAN DFPT Γ-point phonons, permittivity and Born charges with their ground state (10 atoms, 60 k-points, 240-point k-mesh for the density and further k-points of its own for the field's response): 96 s on 16 vCPUs (Intel Xeon).", "pydefect, finite-size charge corrections, 29 runs: 2 to 4 s each on 4 vCPUs, summing to 76 s.", "Its runs, timed or not, include those on the perfect crystal, and the semilocal search for the defect's structures."]}}